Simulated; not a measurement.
{"formula": "Ca2NiPt3Ge4", "space_group": "P-4m2", "property": "relaxed structure and formation energy", "method": {"name": "r²SCAN", "program": "our DFT code", "known_error": "On alloys and other crystals with few anions or none in our tests, it missed measured formation enthalpies by 0.05 eV per atom and volumes by 1.5% on average. Its competing phases and elements may have used any of our builds. Put on one zero, their energies agreed within 0.13 meV per atom in nine of ten, but about one magnetic run in fifty ended in another state."}, "notes": ["A learned potential took the relaxation's first steps, and DFT finished it. No distortion of lower symmetry was looked for, except any that an order of spins or orbitals brings, so the crystal may be unstable against one.", "The values with spin–orbit coupling rest on a further run, with no atom moved. All the others leave it out. In our tests on six compounds, our DFT code and VASP differed by 0.01 eV per atom on average in the coupling's effect on the formation energy.", "The hull is built from a list of measured and predicted phases of these elements, in the same method. Most of those were relaxed by a learned potential and then loosely by DFT, which in a few left the potential's cell as it was.", "In our tests the cohesive energies of 22 transition metals missed by 0.4 eV per atom on average, and a compound carries its elements' errors in proportion.", "The states at the Fermi level are averaged over about 0.1 eV.", "A label such as Pt1 counts that element's sites, in the structure's order.", "The formation energy is relative to fcc Ca, ferromagnetic fcc Ni, fcc Pt and diamond Ge.", "Our list of phases has no other structure of this formula, so none was compared."], "structure": {"cell": {"a": 4.231, "c": 10.193}, "sites": [["Ca", "2g", 0, 0.5, 0.2468], ["Ni", "1a", 0, 0, 0], ["Pt", "1b", 0.5, 0.5, 0], ["Pt", "2g", 0, 0.5, 0.6324], ["Ge", "1c", 0.5, 0.5, 0.5], ["Ge", "1d", 0, 0, 0.5], ["Ge", "2g", 0, 0.5, 0.876]], "relaxed_in": "r²SCAN", "before_relaxation": {"source": "a calculated one from the Alexandria database", "space_group": "P-4m2", "cell": {"a": 4.267, "c": 10.319}, "sites": [["Ca", "2g", 0, 0.5, 0.2467], ["Ni", "1a", 0, 0, 0], ["Pt", "1b", 0.5, 0.5, 0], ["Pt", "2g", 0, 0.5, 0.6344], ["Ge", "1c", 0.5, 0.5, 0.5], ["Ge", "1d", 0, 0, 0.5], ["Ge", "2g", 0, 0.5, 0.8763]]}}, "values": {"formation_energy_eV_per_atom": -0.756, "energy_above_hull_meV_per_atom": 19, "cohesive_energy_eV_per_atom": 4.89, "band_gap_eV": 0.0, "states_at_fermi_level_per_eV_per_atom": 0.46, "unenhanced_sommerfeld_coefficient_mJ_per_K2_per_mol_of_atoms": 1.08, "density_g_per_cm3": 9.23, "volume_Å3_per_atom": 18.25, "magnetic_order": "none", "formation_energy_with_spin_orbit_eV_per_atom": -0.744, "band_gap_with_spin_orbit_eV": 0.0, "states_at_fermi_level_with_spin_orbit_per_eV_per_atom": 0.45, "dimensions_of_bonding": 3, "is_polar": false, "nearest_neighbours_Å": {"Ni–Ge": 2.46, "Pt–Ge": 2.46, "Ca–Pt": 3.24}, "neighbours": {"Ca": "6 Pt (4 at 3.24 and 2 at 3.29 Å), 8 Ge (4 at 3.24 and 4 at 3.34 Å) and 2 Ni at 3.29 Å [1 more Ge at 3.78 Å]", "Ni": "4 Ge at 2.46 Å, 4 Pt at 2.99 Å and 4 Ca at 3.29 Å", "Pt1": "4 Ge at 2.46 Å, 4 Ni at 2.99 Å and 4 Ca at 3.29 Å", "Pt2": "5 Ge (1 at 2.48 and 4 at 2.51 Å) and 4 Ca at 3.24 Å", "Ge1 and Ge2": "4 Pt at 2.51 Å, 4 Ge at 2.99 Å and 4 Ca at 3.34 Å [distorted cuboctahedron]", "Ge3": "2 Ni at 2.46 Å, 3 Pt (2 at 2.46 and 1 at 2.48 Å) and 4 Ca at 3.24 Å [1 more Ca at 3.78 Å]"}, "lowest_mixture_of_other_formulas": [{"formula": "CaPt2Ge2", "space_group": "P2_1/c", "share_of_atoms": 0.75, "formation_energy_eV_per_atom": -0.848, "structure_is_from": "OQMD"}, {"formula": "CaNi2Ge2", "space_group": "I4/mmm", "share_of_atoms": 0.25, "formation_energy_eV_per_atom": -0.557, "structure_is_from": "the Materials Project"}], "energy_above_that_mixture_meV_per_atom": 19}, "notes_on_the_results": {"notes": ["No lower state came from starting with parallel or opposed spins."]}, "run_times": {"relaxation_and_ground_state": ["The learned potential PET-OMat, first guess at the structure, which DFT may not use (10 atoms): 11 s on 4 vCPUs (AMD EPYC).", "Our DFT code, r²SCAN single point, 8 runs (10 atoms): from 14 s (196 k-points, light settings) to 37 s (486 k-points) on 4 vCPUs (AMD EPYC), summing to 2.8 min.", "Our DFT code, r²SCAN single point, 3 runs (20 atoms, spin-polarised, light settings): from 13 s (100 k-points) to 35 s (128 k-points) on 16 vCPUs (AMD EPYC), summing to 72 s.", "Our DFT code, r²SCAN relaxation (10 atoms, 196 k-points, 5 steps): 44 s on 4 vCPUs (Intel Xeon).", "Our DFT code, r²SCAN relaxation (10 atoms, 486 k-points, 5 steps): 17 s on 16 vCPUs (AMD EPYC).", "Our DFT code, r²SCAN single point with band energies (10 atoms, 256 k-points, bands at 126 k-points): 10 s on 16 vCPUs (AMD EPYC).", "Our DFT code, r²SCAN single point with density of states (10 atoms, 147 k-points, 1,176-point k-mesh for the density of states): 46 s on 4 vCPUs (AMD EPYC).", "Our DFT code, r²SCAN+SOC single point with density of states (10 atoms, 147 k-points, 1,176-point k-mesh for the density of states): 49 s on 16 vCPUs (AMD EPYC).", "Together these used 57 vCPU-minutes."]}}